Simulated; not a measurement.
{"formula": "Ni3Pt2", "space_group": "P2_1/m", "property": "orbital make-up of the electronic states", "method": {"name": "r²SCAN, with Löwdin's projections of the states", "program": "our DFT code", "known_error": "In our tests on 61 crystals, our DFT code and VASP agreed within 0.05 eV on a centre and 1 point on a share nine times in ten, but another choice of orbitals often changes a share by 10 to 60% of itself, and typically moves a centre by 0.1 eV, or by 0.3 for an early metal's d and 0.7 for a metal's p."}, "notes": ["Our DFT code projects the states on free atoms' orbitals, made orthogonal by Löwdin's method, and our own script averages over energy, so counts and shares are approximate.", "A shell's centre is the mean energy of the middle 80% of its filled states, over all its element's atoms, and its marks are the means around their 10% and 90% points. Its count includes its share of the bonds, so a formally empty shell has one too.", "Energies are from the Fermi level, and states are counted down to −12 eV. A shell may have gaps between its marks, so its centre is a mean and needn't be a level. Weight in a distant band can pull a mark far out, and the centre too.", "Densities of states are of both spins, and are converged to about 5%, except beside narrow peaks and in dips. Those at the Fermi level are averaged over about 0.1 eV, so beside a steep edge they take in its tail.", "The rest of the states lies in shells that aren't named, such as most elements' outer s, or in no orbital, as between the atoms. Most metals' empty p shells aren't projected on, so their neighbours' counts and shares take in part of that weight.", "These states are calculated without spin–orbit coupling, which would split Pt 5d.", "The remaining notes are on the crystal's structure and ground state.", "r²SCAN can give a metal moments that are too large, or that the real one lacks, and can choose the wrong order."], "caution": "The crystal's structure or ground state is in some doubt; see the notes after the results.", "values": {"filled_shells": {"Ni 3d": {"electrons_per_atom": 8.7, "centre_eV": -2.2, "lower_mark_eV": -4.2, "upper_mark_eV": -0.7}, "Pt 5d": {"electrons_per_atom": 9.0, "centre_eV": -3.73, "lower_mark_eV": -6.4, "upper_mark_eV": -0.9}}, "states_at_the_fermi_level_per_eV_per_atom": 0.76, "mean_states_per_eV_per_atom_in_ranges_from_the_fermi_level": {"−1.5 to 0 eV": 1.63, "−0.3 to 0 eV": 0.94, "0 to 0.3 eV": 0.79, "0 to 1.5 eV": 0.64}, "shares_at_the_fermi_level_percent": {"Ni 3d": 59, "Pt 5d": 30, "the rest": 10}, "states_at_the_fermi_level_per_eV_per_atom_of_its_element": {"Ni 3d": 0.75, "Pt 5d": 0.58}}, "structure": {"cell": {"a": 4.544, "b": 2.661, "c": 10.737, "beta": 97.63}, "sites": [["Ni", "2e", 0.0458, 0.25, 0.4105], ["Ni", "2e", 0.4468, 0.25, 0.5915], ["Ni", "2e", 0.6513, 0.25, 0.2153], ["Pt", "2e", 0.2514, 0.25, 0.9982], ["Pt", "2e", 0.8465, 0.25, 0.7797]], "relaxed_in": "r²SCAN", "starting_structure": "a calculated one from the Alexandria database"}, "ground_state": {"method": "r²SCAN", "program": "our DFT code", "energy_above_hull_meV_per_atom": 94, "magnetic_order": "ferromagnetic", "kind_of_order_is_decided_in_this_method": false}, "notes_on_the_results": {"notes": ["Within 1.5 eV of the Fermi level the density of states, per eV and atom and averaged over about 0.1 eV, is highest (2.39) at −1.25 eV. Within 1.5 eV of the Fermi level it is lowest (0.29) at the upper end of that range.", "The remaining notes are on the crystal's structure and ground state.", "Another structure of this formula, one from Alexandria in space group P-1, lies 55 meV per atom below the crystal.", "The magnetic order is undecided, since the lowest states are too close to rank with confidence."]}, "run_times": {"this_property": ["Our DFT code, r²SCAN single point with density of states (10 atoms, 416 k-points, 2,625-point k-mesh for the density of states, spin-polarised): 12 min on 16 vCPUs (Intel Xeon)."]}}